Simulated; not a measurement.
{"formula": "Rh2CuZn3", "space_group": "Cmmm", "property": "optical response and colour of a metal", "method": {"name": "r²SCAN", "program": "dft", "known_error": "In our tests on 21 metals, its reflectance near 633 nm missed the measured one by 4 percentage points in the median, but by 19 to 28 in copper, TiN and AuAl₂, and in an earlier test by 38 in VN."}, "notes": ["The spectrum is that of independent particles, without local fields or spin–orbit coupling. The free electrons' damping isn't calculated, but taken as 0.1 eV. The transitions between bands are smeared by 0.1 eV, and their lifetimes, which would smooth peaks and dips, are left out.", "A reflectance is a flat surface's at normal incidence, and the colour is that of its mirror reflection in daylight. They and ε are means over polarisations. The film is free-standing and has that mean ε, and the sunlight is AM1.5G. The sphere is far smaller than the wavelength, and a value for a range is a mean over photon energy.", "The lowest plasmon is taken as the first energy at which ε₁ rises through zero with an ε₂ under 2, or under 5 if that zero is sharp. The strongest peak of energy loss can lie far higher. Over 8 eV ε₁ often grazes zero, so the plasmon can be many eV wide, and another zero could have counted. Its energy hasn't been tested against measurement."], "values": {"unscreened_plasma_energy_of_free_electrons_eV": 4.81, "least_unscreened_plasma_energy_over_polarisations_eV": 4.45, "polarisation_of_plasmon_and_onset": "along a", "lowest_plasmon_eV": 14.36, "interband_onset_eV": null, "reflectance_percent": {"450 nm": 52, "550 nm": 55, "633 nm": 57, "650 nm": 57}, "permittivity_at_633_nm": {"ε1": -3.3, "ε2": 19}, "interband_ε2": {"0.5 eV": 29, "0.75 eV": 31, "1 eV": 31, "1.25 eV": 31, "1.5 eV": 26, "2 eV": 19, "3 eV": 11, "5 eV": 8.7}, "plasmonic_quality_−ε1/ε2_at_633_nm": 0.17, "colour_CIELAB": {"L*": 79, "a*": 0, "b*": 3, "C*": 3}, "sunlight_absorbed_by_an_opaque_piece_percent": 41, "daylight_through_a_10_nm_film_percent": 25, "width_of_hyperbolic_range_eV": 0.0, "absorption_of_a_small_sphere_in_water_um2_per_um3": {"400 to 700 nm": 18, "700 to 1350 nm": 5.1}, "mean_interband_ε2_from_800_to_2500_nm": 30}, "structure": {"cell": {"a": 4.093, "b": 12.336, "c": 3.104}, "sites": [["Rh", "4i", 0, 0.3398, 0], ["Cu", "2a", 0, 0, 0], ["Zn", "2c", 0.5, 0, 0.5], ["Zn", "4j", 0, 0.169, 0.5]], "relaxed_in": "r²SCAN", "starting_structure": "a calculated one from the Alexandria database"}, "ground_state": {"method": "r²SCAN", "program": "dft", "energy_above_hull_meV_per_atom": 0, "magnetic_order": "none"}, "notes_on_the_results": {"notes": ["The free electrons' plasma energy is 4.81 eV (5.0 along a, 5.0 along b and 4.5 along c). The plasmon is given for light polarised along a, where the crystal conducts best. That polarisation's ε₁ first rises through zero at 0.98 eV, but with an ε₂ of 35 that is too damped to count as a plasmon. The lowest zero that is sharp, or has little loss, is the plasmon at 14.36 eV.", "Up to 8 eV, the mean ε₂ of the transitions between bands has local peaks of 33 at 1.1 eV and 8.9 at 5.1 eV. For light polarised along a, the ε₂ of the transitions between bands is already over 1 at 0.3 eV, the lowest energy that is looked at, so no onset is given. A clear window, in which it stays under 1 just above the plasmon, is looked for only where the plasmon lies under 5 eV.", "At 633 nm, by axis, ε is −4.6 + 17i along a, −5.5 + 19i along b and 0.32 + 21i along c. Depending on the polarisation, it reflects 57% along a, 59% along b and 54% along c, a contrast of 5 points.", "Between 0.5 and 5 eV, a small sphere of it in water absorbs with its most prominent peak at 4.08 eV, where its cross-section for each volume is 56 μm² per μm³ and ε is −1.6 + 6.0i for the polarisation that absorbs most. The sphere's plasmon needs ε₁ near −3.5 and a small ε₂.", "From 5.51 eV to 6.11 eV, ε₁ is negative for one polarisation and positive for another, and that is the widest of several such stretches. But to count as hyperbolic it has to be larger in size than ε₂ in both, and no such range is 0.05 eV wide. Within that stretch it comes nearest at 5.72 eV, where ε is −0.77 + 6.6i along a, −0.44 + 6.5i along b and 0.52 + 6.3i along c."]}, "run_times": {"this_property": ["r²SCAN single point with independent-particle optics (6 atoms, 756 k-points, 36 empty bands): 17 min on 4 vCPUs (AMD EPYC)."]}}